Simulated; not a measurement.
{"formula": "BaO2", "space_group": "C2/c", "property": "effective masses", "method": {"name": "r²SCAN without spin–orbit coupling or phonons, as the bare bands' conductivity masses, averaged over each edge's carriers at 300 K", "program": "The DFT code and BoltzTraP2 26.3.1", "known_error": "In our tests against HSE06 with spin–orbit coupling, r²SCAN's mean masses were 8% off for the electrons of 12 semiconductors and 13% off for the holes of nine, which were mostly too light."}, "notes": ["A carrier's mass is the harmonic mean over directions.", "The distance to the next band is the least at one k-point, among the states within 0.1 eV of the edge.", "Coordinates of k are in the reciprocal axes of the conventional cell.", "The remaining notes are on the crystal's structure and ground state.", "The gap in r²SCAN is typically 20 to 30% too narrow, by our tests."], "structure": {"cell": {"a": 6.978, "b": 4.308, "c": 6.764, "beta": 101.95}, "sites": [["Ba", "4e", 0, 0.1712, 0.25], ["O", "8f", 0.1882, 0.371, 0.9433]], "relaxed_in": "r²SCAN", "starting_structure": "a calculated one from the Alexandria database"}, "values": {"electron_mass_mₑ": 0.71, "electron_masses_by_direction_mₑ": {"at 32° from c": 0.48, "along b": 0.83, "at 32° from the normal to the bc plane": 1.1}, "electron_density_of_states_mass_mₑ": 1.4, "effective_density_of_conduction_states_at_300_K_per_cm3": 4.1e+19, "conduction_bottom_at": "zone-boundary point k = (0.5, 0.5, 0)", "distance_to_the_next_conduction_band_eV": 0.66, "hole_mass_mₑ": 2.6, "hole_masses_by_direction_mₑ": {"along b": 1.6, "at 36° from the normal to the bc plane": 2.0, "at 36° from c": 25}, "hole_density_of_states_mass_mₑ": 10, "effective_density_of_valence_states_at_300_K_per_cm3": 8e+20, "valence_top_at": "zone-boundary point k = (0.5, 0.5, −0.5)", "distance_to_the_next_valence_band_eV": 0.04}, "ground_state": {"method": "r²SCAN", "program": "dft", "energy_above_hull_meV_per_atom": 32, "magnetic_order": "none"}, "notes_on_the_results": {"notes": ["The remaining notes are on the crystal's structure and ground state.", "The crystal lies 32 meV per atom above another structure of this formula, a measured one (COD 9013413) in space group I4/mmm."]}, "run_times": {"this_property": ["r²SCAN single point with band energies, 6 runs (6 atoms, 96 k-points): from 5 s (bands at 1 k-point) to 14 s (bands at 290 k-points) on 4 vCPUs (AMD EPYC), summing to 58 s.", "BoltzTraP2, band interpolation and Boltzmann transport (6 atoms, 5 bands, 660 irreducible k-points): 17 s on 4 vCPUs (AMD EPYC).", "Together these used 5.0 vCPU-minutes."]}}